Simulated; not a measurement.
{"formula": "RbTlF4", "space_group": "Pbcm", "property": "spin–orbit splittings at the band edges", "method": {"name": "r²SCAN with spin–orbit coupling", "program": "dft", "known_error": "In our tests on 11 semiconductors with no atom heavier than tellurium, r²SCAN's split-off energies were typically 5% under the measured ones (in Carrier and Wei, arXiv:cond-mat/0403409), while its gaps are usually too narrow, and its spin splittings have had only one test against measurement (Sakano et al., arXiv:1205.3005)."}, "notes": ["The bands, and so the gap, were made self-consistent with spin–orbit coupling, with no atom moved.", "The crystal has an inversion, which with time reversal keeps every level twofold, so no band's spins are split.", "Coordinates of k are in the reciprocal axes of the conventional cell.", "The remaining notes are on the crystal's structure and ground state.", "The crystal's relaxation began in space group Pca2_1 with 24 atoms in the primitive cell, and ended within 0.03 Å of the higher symmetry of space group Pbcm.", "The gap of a halide in r²SCAN is typically 25 to 35% too narrow, by our tests."], "caution": "The crystal's structure or ground state is in some doubt; see the notes after the results.", "values": {"r²SCAN_gap_without_the_coupling_eV": 3.36, "r²SCAN_gap_with_the_coupling_eV": 3.34, "valence_top_at": "zone-boundary point k = (0.5, 0, 0)", "conduction_bottom_at": "Γ", "valence_spin_splitting_meV": 0, "valence_spin_splitting_coefficient_α_eV_Å": 0, "conduction_spin_splitting_meV": 0, "conduction_spin_splitting_coefficient_α_eV_Å": 0}, "structure": {"cell": {"a": 6.226, "b": 8.295, "c": 8.429}, "sites": [["Rb", "4d", 0.4841, 0.1892, 0.25], ["Tl", "4a", 0, 0, 0], ["F", "4c", 0.1417, 0.25, 0], ["F", "4d", 0.1132, 0.5258, 0.25], ["F", "8e", 0.3017, 0.5772, 0.5671]], "relaxed_in": "r²SCAN", "starting_structure": "a calculated one from the Materials Project"}, "ground_state": {"method": "r²SCAN", "program": "dft", "energy_above_hull_meV_per_atom": 0, "magnetic_order": "none"}, "notes_on_the_results": {"notes": ["Without the coupling, the valence edge at the zone-boundary point k = (0.5, 0, 0) has three levels within 164 meV. With it, the second pair of levels there lies 124 meV lower than the first, and the third 167 meV lower. The closest fit to one threefold level has a split-off energy of 27 meV. That doesn't count as a value, since unrelated levels can fit so small an energy by chance.", "Without the coupling, the conduction edge isn't a threefold level that lies clear of the other bands, so it gets no split-off energy.", "The remaining notes are on the crystal's structure and ground state.", "Learned potentials relaxed some other structures of this formula and put them higher, and DFT didn't calculate them, so one may still be lower."]}, "run_times": {"this_property": ["r²SCAN+SOC single point with band energies (24 atoms, 24 k-points, with a search for the band edges over many further k-points): 37 s on 16 vCPUs (AMD EPYC)."]}}